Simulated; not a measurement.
{"material": "amorphous Al₀.₅Sc₀.₅O₁.₂₉N₀.₁₄ on GaN", "family": "amorphous insulators on GaN and silicon carbide", "design": {"channel": "GaN", "host": "Sc", "guest": "Al", "share": 0.5, "nitrogen": 0.1}, "what": "one periodic stack of amorphous Al₀.₅Sc₀.₅O₁.₂₉N₀.₁₄ and GaN(0001), with two interfaces", "formula": "Al25Ga120Sc25H18N128O72", "method": "Quenched from the melt with the learned potential PET-MAD, and partly relaxed in r²SCAN with the channel's inner planes held. The barriers use this stack's line-up, HSE06 edges for the channel, and dielectric-dependent PBE0 edges for the vibrating glass. The channel is two mirrored halves, whose backs are capped with hydrogen and face each other across a gap.", "check_against_measurements": {"summary": "Barriers for holes were compared with 18 photoemission values from three groups, mostly of simple oxides on GaN. A change of insulator within one group's values was 0.63 eV off, against 1.03 eV for predicting no change, but among the metal oxides alone it was hardly better than predicting no change. Barriers for electrons failed the same check (1.6 eV off, no better than no change), and oxynitrides, the interface's own dipole and the other properties are unchecked.", "properties": {"barrier for holes": {"bar": "missed, with an error in a change of 0.63 eV, where 0.5 was allowed and predicting no change gives 1.03", "least_change_taken_as_resolved": "0.65 eV"}}, "failed": {"barrier for electrons": "an error in a change of 1.63 eV, against a bar of 0.50 and 1.60 for predicting no change"}}, "known_limit": "Against 12 measured cases on GaN and SiC, ten of this method's conduction edges were within about 0.8 eV, as often high as low. MgO's was about 3 eV too low, and that of an oxide of Al and Ti 1.5 eV too high. So a change in the barrier for electrons between insulators was no better than predicting none.", "caveats": ["By our own rule, a cell is partly crystallised if its cations' strongest Bragg peak is over half a perfect crystal's. Glassy ones have 0.15 to 0.4 of it, and some lie between.", "The hybrid's gaps of these glasses can miss those of real films by about 2 eV either way. Silica's is 9.9 eV against a measured 8.9 (Afanas'ev and Stesmans, 2000), and MgO's barriers on GaN are 2.3 eV for holes and 0.1 for electrons, against a measured 1.2 and 2.8 (Supardan and colleagues, 2019)."], "against_photoemission": "This very pair wasn't compared. In the check's Al₂O₃ on GaN, the insulator's conduction edge over the channel's valence edge is 0.13 eV above the median of 3 series of measurements (whose values span 0.8 eV), and the barrier for holes is within 0.1 eV of the median of 2 series of measurements (whose values span 0.8 eV). In the check's Al₀.₆₄Ti₀.₃₆O₁.₆₈ on GaN, the insulator's conduction edge over the channel's valence edge is 1.55 eV above one group's measured value, and the barrier for holes is 0.66 eV above one group's measured value. Nitrogen moves the valence edge, and this design may miss by another amount.", "quench_ps": 13.8, "partly_crystallised": false, "strongest_bragg_peak_of_the_cations": 0.302, "barriers_ev": {"electrons": 1.715, "holes": 0.881}, "r2scan_gap_at_one_k_point_ev": 1.635, "largest_force_left_ev_angstrom": 0.083, "structure_from_learned_potential": {"lattice_angstrom": [[9.567, 5.524, 0.0], [-9.567, 5.524, 0.0], [0.0, 0.0, 45.758]], "sites_fractional": [["Ga", 0.9975, 0.499, 0.6132], ["Ga", 0.1635, 0.8281, 0.6145], ["Ga", 0.001, 0.9988, 0.611], ["Ga", 0.1661, 0.3346, 0.6123], ["Ga", 0.3295, 0.6636, 0.6134], ["Ga", 0.3324, 0.1666, 0.6112], ["Ga", 0.4975, 0.5002, 0.6101], ["Ga", 0.6651, 0.8373, 0.6123], ["Ga", 0.4971, 0.9981, 0.6162], ["Ga", 0.6586, 0.3286, 0.6159], ["Ga", 0.832, 0.6656, 0.6114], ["Ga", 0.8287, 0.1624, 0.6141], ["N", 0.1638, 0.6633, 0.5991], ["N", 0.3306, 0.9963, 0.6005], ["N", 0.1657, 0.1685, 0.5981], ["N", 0.3303, 0.5001, 0.5982], ["N", 0.4953, 0.8322, 0.5998], ["N", 0.4999, 0.3339, 0.598], ["N", 0.6657, 0.6695, 0.5987], ["N", 0.8334, 0.0002, 0.5988], ["N", 0.6626, 0.1643, 0.6005], ["N", 0.8285, 0.4947, 0.5999], ["N", 0.0002, 0.8309, 0.5984], ["N", 0.9961, 0.3311, 0.6], ["Ga", 0.1663, 0.6663, 0.5565], ["Ga", 0.3333, 0.9989, 0.5571], ["Ga", 0.1669, 0.1673, 0.5558], ["Ga", 0.3326, 0.5002, 0.5558], ["Ga", 0.4991, 0.8335, 0.5568], ["Ga", 0.5009, 0.3333, 0.5559], ["Ga", 0.6669, 0.6676, 0.556], ["Ga", 0.8334, 0.0005, 0.5562], ["Ga", 0.6658, 0.1664, 0.5574], ["Ga", 0.8322, 0.4983, 0.5568], ["Ga", 0.0007, 0.833, 0.5561], ["Ga", 0.9991, 0.3328, 0.5568], ["N", 0.0, 0.5, 0.5424], ["N", 0.1667, 0.8333, 0.5424], ["N", 0.0, 0.0, 0.5424], ["N", 0.1667, 0.3333, 0.5424], ["N", 0.3333, 0.6667, 0.5424], ["N", 0.3333, 0.1667, 0.5424], ["N", 0.5, 0.5, 0.5424], ["N", 0.6667, 0.8333, 0.5424], ["N", 0.5, 0.0, 0.5424], ["N", 0.6667, 0.3333, 0.5424], ["N", 0.8333, 0.6667, 0.5424], ["N", 0.8333, 0.1667, 0.5424], ["Ga", 0.0, 0.5, 0.4997], ["Ga", 0.1667, 0.8333, 0.4997], ["Ga", 0.0, 0.0, 0.4997], ["Ga", 0.1667, 0.3333, 0.4997], ["Ga", 0.3333, 0.6667, 0.4997], ["Ga", 0.3333, 0.1667, 0.4997], ["Ga", 0.5, 0.5, 0.4997], ["Ga", 0.6667, 0.8333, 0.4997], ["Ga", 0.5, 0.0, 0.4997], ["Ga", 0.6667, 0.3333, 0.4997], ["Ga", 0.8333, 0.6667, 0.4997], ["Ga", 0.8333, 0.1667, 0.4997], ["N", 0.1667, 0.6667, 0.4857], ["N", 0.3333, 1.0, 0.4857], ["N", 0.1667, 0.1667, 0.4857], ["N", 0.3333, 0.5, 0.4857], ["N", 0.5, 0.8333, 0.4857], ["N", 0.5, 0.3333, 0.4857], ["N", 0.6667, 0.6667, 0.4857], ["N", 0.8333, 1.0, 0.4857], ["N", 0.6667, 0.1667, 0.4857], ["N", 0.8333, 0.5, 0.4857], ["N", 0.0, 0.8333, 0.4857], ["N", 1.0, 0.3333, 0.4857], ["Ga", 0.1667, 0.6667, 0.4429], ["Ga", 0.3333, 1.0, 0.4429], ["Ga", 0.1667, 0.1667, 0.4429], ["Ga", 0.3333, 0.5, 0.4429], ["Ga", 0.5, 0.8333, 0.4429], ["Ga", 0.5, 0.3333, 0.4429], ["Ga", 0.6667, 0.6667, 0.4429], ["Ga", 0.8333, 1.0, 0.4429], ["Ga", 0.6667, 0.1667, 0.4429], ["Ga", 0.8333, 0.5, 0.4429], ["Ga", 0.0, 0.8333, 0.4429], ["Ga", 1.0, 0.3333, 0.4429], ["N", 0.0, 0.5, 0.4289], ["N", 0.1667, 0.8333, 0.4289], ["N", 0.0, 0.0, 0.4289], ["N", 0.1667, 0.3333, 0.4289], ["N", 0.3333, 0.6667, 0.4289], ["N", 0.3333, 0.1667, 0.4289], ["N", 0.5, 0.5, 0.4289], ["N", 0.6667, 0.8333, 0.4289], ["N", 0.5, 0.0, 0.4289], ["N", 0.6667, 0.3333, 0.4289], ["N", 0.8333, 0.6667, 0.4289], ["N", 0.8333, 0.1667, 0.4289], ["Ga", 0.0, 0.5, 0.3861], ["Ga", 0.1667, 0.8333, 0.3861], ["Ga", 0.0, 0.0, 0.3861], ["Ga", 0.1667, 0.3333, 0.3861], ["Ga", 0.3333, 0.6667, 0.3861], ["Ga", 0.3333, 0.1667, 0.3861], ["Ga", 0.5, 0.5, 0.3861], ["Ga", 0.6667, 0.8333, 0.3861], ["Ga", 0.5, 0.0, 0.3861], ["Ga", 0.6667, 0.3333, 0.3861], ["Ga", 0.8333, 0.6667, 0.3861], ["Ga", 0.8333, 0.1667, 0.3861], ["N", 0.1667, 0.6667, 0.3721], ["N", 0.3333, 1.0, 0.3721], ["N", 0.1667, 0.1667, 0.3721], ["N", 0.3333, 0.5, 0.3721], ["N", 0.5, 0.8333, 0.3721], ["N", 0.5, 0.3333, 0.3721], ["N", 0.6667, 0.6667, 0.3721], ["N", 0.8333, 1.0, 0.3721], ["N", 0.6667, 0.1667, 0.3721], ["N", 0.8333, 0.5, 0.3721], ["N", 0.0, 0.8333, 0.3721], ["N", 1.0, 0.3333, 0.3721], ["H", 0.3333, 1.0, 0.3499], ["H", 0.1667, 0.1667, 0.3499], ["H", 0.3333, 0.5, 0.3499], ["H", 0.5, 0.8333, 0.3499], ["H", 0.6667, 0.6667, 0.3499], ["H", 0.6667, 0.1667, 0.3499], ["H", 0.8333, 0.5, 0.3499], ["H", 0.0, 0.8333, 0.3499], ["H", 1.0, 0.3333, 0.3499], ["Ga", 0.0076, 0.5045, 0.9975], ["Ga", 0.1729, 0.8355, 0.001], ["Ga", 0.0014, 0.0014, 0.9999], ["Ga", 0.1653, 0.336, 0.0026], ["Ga", 0.3356, 0.6685, 0.0014], ["Ga", 0.3371, 0.1687, 0.0015], ["Ga", 0.4992, 0.505, 0.0014], ["Ga", 0.6668, 0.8378, 0.9971], ["Ga", 0.5073, 0.0046, 0.0011], ["Ga", 0.6694, 0.338, 0.998], ["Ga", 0.8349, 0.6695, 0.9993], ["Ga", 0.8396, 0.1707, 0.9965], ["N", 0.1691, 0.6683, 0.0145], ["N", 0.3383, 0.0025, 0.0148], ["N", 0.1678, 0.1677, 0.0143], ["N", 0.3344, 0.5019, 0.0154], ["N", 0.503, 0.8354, 0.014], ["N", 0.5039, 0.3385, 0.0136], ["N", 0.6695, 0.6723, 0.013], ["N", 0.8337, 0.0005, 0.013], ["N", 0.6735, 0.1745, 0.0127], ["N", 0.8377, 0.5033, 0.012], ["N", 0.0026, 0.8341, 0.0132], ["N", 0.9999, 0.3374, 0.0143], ["Ga", 0.1663, 0.666, 0.0568], ["Ga", 0.3341, 0.9999, 0.0572], ["Ga", 0.1664, 0.1664, 0.057], ["Ga", 0.3335, 0.5003, 0.0576], ["Ga", 0.5011, 0.8336, 0.0567], ["Ga", 0.5012, 0.3341, 0.0566], ["Ga", 0.6677, 0.6686, 0.0562], ["Ga", 0.8329, 0.0002, 0.0558], ["Ga", 0.6689, 0.1686, 0.0559], ["Ga", 0.8345, 0.5002, 0.0557], ["Ga", 0.0002, 0.8334, 0.0565], ["Ga", 0.9989, 0.3338, 0.0565], ["N", 0.0, 0.5, 0.0707], ["N", 0.1667, 0.8333, 0.0707], ["N", 0.0, 0.0, 0.0707], ["N", 0.1667, 0.3333, 0.0707], ["N", 0.3333, 0.6667, 0.0707], ["N", 0.3333, 0.1667, 0.0707], ["N", 0.5, 0.5, 0.0707], ["N", 0.6667, 0.8333, 0.0707], ["N", 0.5, 0.0, 0.0707], ["N", 0.6667, 0.3333, 0.0707], ["N", 0.8333, 0.6667, 0.0707], ["N", 0.8333, 0.1667, 0.0707], ["Ga", 0.0, 0.5, 0.1135], ["Ga", 0.1667, 0.8333, 0.1135], ["Ga", 0.0, 0.0, 0.1135], ["Ga", 0.1667, 0.3333, 0.1135], ["Ga", 0.3333, 0.6667, 0.1135], ["Ga", 0.3333, 0.1667, 0.1135], ["Ga", 0.5, 0.5, 0.1135], ["Ga", 0.6667, 0.8333, 0.1135], ["Ga", 0.5, 0.0, 0.1135], ["Ga", 0.6667, 0.3333, 0.1135], ["Ga", 0.8333, 0.6667, 0.1135], ["Ga", 0.8333, 0.1667, 0.1135], ["N", 0.1667, 0.6667, 0.1275], ["N", 0.3333, 1.0, 0.1275], ["N", 0.1667, 0.1667, 0.1275], ["N", 0.3333, 0.5, 0.1275], ["N", 0.5, 0.8333, 0.1275], ["N", 0.5, 0.3333, 0.1275], ["N", 0.6667, 0.6667, 0.1275], ["N", 0.8333, 1.0, 0.1275], ["N", 0.6667, 0.1667, 0.1275], ["N", 0.8333, 0.5, 0.1275], ["N", 0.0, 0.8333, 0.1275], ["N", 1.0, 0.3333, 0.1275], ["Ga", 0.1667, 0.6667, 0.1703], ["Ga", 0.3333, 1.0, 0.1703], ["Ga", 0.1667, 0.1667, 0.1703], ["Ga", 0.3333, 0.5, 0.1703], ["Ga", 0.5, 0.8333, 0.1703], ["Ga", 0.5, 0.3333, 0.1703], ["Ga", 0.6667, 0.6667, 0.1703], ["Ga", 0.8333, 1.0, 0.1703], ["Ga", 0.6667, 0.1667, 0.1703], ["Ga", 0.8333, 0.5, 0.1703], ["Ga", 0.0, 0.8333, 0.1703], ["Ga", 1.0, 0.3333, 0.1703], ["N", 0.0, 0.5, 0.1843], ["N", 0.1667, 0.8333, 0.1843], ["N", 0.0, 0.0, 0.1843], ["N", 0.1667, 0.3333, 0.1843], ["N", 0.3333, 0.6667, 0.1843], ["N", 0.3333, 0.1667, 0.1843], ["N", 0.5, 0.5, 0.1843], ["N", 0.6667, 0.8333, 0.1843], ["N", 0.5, 0.0, 0.1843], ["N", 0.6667, 0.3333, 0.1843], ["N", 0.8333, 0.6667, 0.1843], ["N", 0.8333, 0.1667, 0.1843], ["Ga", 0.0, 0.5, 0.227], ["Ga", 0.1667, 0.8333, 0.227], ["Ga", 0.0, 0.0, 0.227], ["Ga", 0.1667, 0.3333, 0.227], ["Ga", 0.3333, 0.6667, 0.227], ["Ga", 0.3333, 0.1667, 0.227], ["Ga", 0.5, 0.5, 0.227], ["Ga", 0.6667, 0.8333, 0.227], ["Ga", 0.5, 0.0, 0.227], ["Ga", 0.6667, 0.3333, 0.227], ["Ga", 0.8333, 0.6667, 0.227], ["Ga", 0.8333, 0.1667, 0.227], ["N", 0.1667, 0.6667, 0.241], ["N", 0.3333, 1.0, 0.241], ["N", 0.1667, 0.1667, 0.241], ["N", 0.3333, 0.5, 0.241], ["N", 0.5, 0.8333, 0.241], ["N", 0.5, 0.3333, 0.241], ["N", 0.6667, 0.6667, 0.241], ["N", 0.8333, 1.0, 0.241], ["N", 0.6667, 0.1667, 0.241], ["N", 0.8333, 0.5, 0.241], ["N", 0.0, 0.8333, 0.241], ["N", 1.0, 0.3333, 0.241], ["H", 0.3333, 1.0, 0.2633], ["H", 0.1667, 0.1667, 0.2633], ["H", 0.3333, 0.5, 0.2633], ["H", 0.5, 0.8333, 0.2633], ["H", 0.6667, 0.6667, 0.2633], ["H", 0.6667, 0.1667, 0.2633], ["H", 0.8333, 0.5, 0.2633], ["H", 0.0, 0.8333, 0.2633], ["H", 1.0, 0.3333, 0.2633], ["O", 0.3177, 0.5199, 0.7514], ["Al", 0.0283, 0.5127, 0.7864], ["Al", 0.8088, 0.9967, 0.6779], ["O", 0.0436, 0.6746, 0.8063], ["O", 0.4583, 0.8233, 0.7428], ["O", 0.9728, 0.1399, 0.6965], ["O", 0.4874, 0.1326, 0.718], ["O", 0.7951, 0.302, 0.9071], ["O", 0.9989, 0.4982, 0.6554], ["O", 0.2145, 0.0161, 0.9086], ["O", 0.8169, 0.3188, 0.7019], ["O", 0.332, 0.1527, 0.9614], ["O", 0.1588, 0.3659, 0.8612], ["O", 0.3299, 0.9814, 0.8562], ["N", 0.7512, 0.6394, 0.8065], ["O", 0.4814, 0.6444, 0.6964], ["N", 0.5155, 0.1523, 0.9031], ["O", 0.7995, 0.8697, 0.8504], ["Al", 0.651, 0.5293, 0.9457], ["O", 0.6699, 0.9818, 0.7026], ["Al", 0.2021, 0.675, 0.9375], ["O", 0.3387, 0.1953, 0.6508], ["O", 0.1544, 0.2271, 0.7424], ["Sc", 0.6791, 0.914, 0.7481], ["Sc", 0.4849, 0.0143, 0.8287], ["O", 0.903, 0.8716, 0.9087], ["Al", 0.1501, 0.3836, 0.7368], ["Sc", 0.0113, 0.84, 0.6785], ["Al", 0.6487, 0.316, 0.9201], ["O", 0.3514, 0.8917, 0.7951], ["O", 0.0257, 0.001, 0.6507], ["O", 0.8269, 0.6628, 0.6519], ["Sc", 0.1449, 0.8266, 0.7759], ["Al", 0.3616, 0.4561, 0.7846], ["Al", 0.5422, 0.8989, 0.936], ["O", 0.5086, 0.8458, 0.8319], ["Sc", 0.4603, 0.0057, 0.7545], ["Al", 0.1481, 0.214, 0.8776], ["O", 0.7483, 0.8971, 0.7965], ["O", 0.6142, 0.458, 0.9087], ["O", 0.9662, 0.785, 0.7565], ["Al", 0.3556, 0.1085, 0.8829], ["O", 0.1828, 0.8279, 0.9603], ["N", 0.4543, 0.3701, 0.7666], ["O", 0.8834, 0.9728, 0.7502], ["Al", 0.1191, 0.3326, 0.8234], ["O", 0.4903, 0.5027, 0.6508], ["O", 0.2826, 0.7619, 0.7019], ["Sc", 0.8033, 0.2983, 0.7509], ["O", 0.2437, 0.6615, 0.858], ["O", 0.5015, 0.9894, 0.6568], ["O", 0.0142, 0.9949, 0.9588], ["O", 0.5017, 0.5291, 0.96], ["Al", 0.2753, 0.5408, 0.8777], ["O", 0.3108, 0.6449, 0.6544], ["Al", 0.2863, 0.666, 0.734], ["O", 0.6734, 0.9966, 0.9083], ["O", 0.1723, 0.3451, 0.6536], ["Sc", 0.1793, 0.7874, 0.8753], ["O", 0.0459, 0.1837, 0.9099], ["Sc", 0.6241, 0.7433, 0.8262], ["Sc", 0.8155, 0.49, 0.6766], ["Al", 0.9075, 0.9987, 0.8234], ["O", 0.3326, 0.6508, 0.9611], ["O", 0.6664, 0.5322, 0.7004], ["O", 0.827, 0.1489, 0.6547], ["Sc", 0.3354, 0.1949, 0.7293], ["Sc", 0.6711, 0.6843, 0.6733], ["O", 0.9864, 0.9048, 0.8054], ["Al", 0.8122, 0.2363, 0.8223], ["O", 0.335, 0.2523, 0.872], ["O", 0.519, 0.2051, 0.8084], ["O", 0.5158, 0.0089, 0.9609], ["O", 0.0486, 0.0652, 0.8556], ["Al", 0.6707, 0.1359, 0.89], ["O", 0.6605, 0.3749, 0.9571], ["Al", 0.1586, 0.6503, 0.6748], ["Sc", 0.9867, 0.3257, 0.6801], ["Sc", 0.5101, 0.5236, 0.7298], ["O", 0.1422, 0.7891, 0.6543], ["O", 0.6831, 0.7037, 0.7485], ["O", 0.4432, 0.5574, 0.8741], ["Sc", 0.3471, 0.1965, 0.7949], ["O", 0.0853, 0.7061, 0.9123], ["Sc", 0.3556, 0.0057, 0.9387], ["Al", 0.8371, 0.8139, 0.7769], ["O", 0.1637, 0.6604, 0.7606], ["Al", 0.0211, 0.0693, 0.7272], ["O", 0.6658, 0.0899, 0.7612], ["O", 0.8376, 0.8519, 0.6925], ["Al", 0.929, 0.7276, 0.8223], ["N", 0.8378, 0.3741, 0.7983], ["O", 0.1387, 0.0294, 0.7064], ["O", 0.2442, 0.3052, 0.806], ["Al", 0.3212, 0.4946, 0.6777], ["O", 0.2186, 0.5318, 0.9147], ["N", 0.1703, 0.4844, 0.7024], ["Sc", 0.675, 0.4325, 0.792], ["O", 0.1836, 0.3469, 0.9623], ["O", 0.1483, 0.4883, 0.8077], ["Al", 0.9417, 0.8945, 0.8722], ["Al", 0.324, 0.4955, 0.9438], ["O", 0.2868, 0.0474, 0.7632], ["O", 0.4385, 0.6068, 0.8059], ["Al", 0.4822, 0.3487, 0.6681], ["Sc", 0.8266, 0.6369, 0.7321], ["O", 0.33, 0.3675, 0.9194], ["Sc", 0.477, 0.8291, 0.684], ["O", 0.3674, 0.831, 0.92], ["N", 0.8733, 0.1766, 0.9567], ["O", 0.6905, 0.1458, 0.8502], ["Sc", 0.1855, 0.1809, 0.9409], ["O", 0.8177, 0.667, 0.9573], ["O", 0.9996, 0.7801, 0.8583], ["O", 0.6594, 0.8579, 0.9561], ["O", 0.6672, 0.8507, 0.6531], ["O", 0.9414, 0.1831, 0.8203], ["Sc", 0.1719, 0.1724, 0.673], ["Sc", 0.6246, 0.1565, 0.6845], ["Sc", 0.9828, 0.3404, 0.9323], ["Sc", 0.3229, 0.7014, 0.8151], ["N", 0.6334, 0.3234, 0.6576], ["O", 0.0418, 0.5195, 0.9573], ["O", 0.0076, 0.3791, 0.7557], ["O", 0.7563, 0.4529, 0.7514], ["Sc", 0.0051, 0.8121, 0.9357], ["Al", 0.4501, 0.4197, 0.891], ["O", 0.9655, 0.657, 0.7003], ["Sc", 0.8471, 0.0076, 0.9332], ["N", 0.3659, 0.3488, 0.6984]]}, "structure_after_r2scan": {"lattice_angstrom": [[9.567, 5.524, 0.0], [-9.567, 5.524, 0.0], [0.0, 0.0, 45.758]], "sites_fractional": [["Ga", 0.9968, 0.4969, 0.6137], ["Ga", 0.1646, 0.8247, 0.6157], ["Ga", 0.0023, 0.9961, 0.6112], ["Ga", 0.1658, 0.332, 0.612], ["Ga", 0.3289, 0.6612, 0.6135], ["Ga", 0.332, 0.1648, 0.6115], ["Ga", 0.4972, 0.4981, 0.6101], ["Ga", 0.6652, 0.8356, 0.6124], ["Ga", 0.4974, 0.9978, 0.6165], ["Ga", 0.6581, 0.3265, 0.6166], ["Ga", 0.8328, 0.6634, 0.6117], ["Ga", 0.8285, 0.1593, 0.6139], ["N", 0.1637, 0.661, 0.5994], ["N", 0.3301, 0.9943, 0.6009], ["N", 0.1658, 0.1662, 0.598], ["N", 0.3305, 0.4986, 0.5981], ["N", 0.4954, 0.831, 0.6001], ["N", 0.4996, 0.3317, 0.5981], ["N", 0.6663, 0.668, 0.599], ["N", 0.8342, 0.9974, 0.5988], ["N", 0.6629, 0.1629, 0.6006], ["N", 0.8281, 0.4926, 0.6001], ["N", 0.0017, 0.8282, 0.5988], ["N", 0.9957, 0.3292, 0.6], ["Ga", 0.1661, 0.6662, 0.5568], ["Ga", 0.333, 0.9984, 0.5574], ["Ga", 0.1669, 0.1671, 0.5558], ["Ga", 0.3327, 0.5002, 0.5559], ["Ga", 0.499, 0.8335, 0.557], ["Ga", 0.5009, 0.3329, 0.5561], ["Ga", 0.6672, 0.6676, 0.5562], ["Ga", 0.8336, 0.0001, 0.5563], ["Ga", 0.6656, 0.1664, 0.5576], ["Ga", 0.8321, 0.4979, 0.5571], ["Ga", 0.001, 0.8326, 0.5564], ["Ga", 0.999, 0.3328, 0.5569], ["N", 0.0, 0.5, 0.5424], ["N", 0.1667, 0.8333, 0.5424], ["N", 0.0, 0.0, 0.5424], ["N", 0.1667, 0.3333, 0.5424], ["N", 0.3333, 0.6667, 0.5424], ["N", 0.3333, 0.1667, 0.5424], ["N", 0.5, 0.5, 0.5424], ["N", 0.6667, 0.8333, 0.5424], ["N", 0.5, 0.0, 0.5424], ["N", 0.6667, 0.3333, 0.5424], ["N", 0.8333, 0.6667, 0.5424], ["N", 0.8333, 0.1667, 0.5424], ["Ga", 0.0, 0.5, 0.4997], ["Ga", 0.1667, 0.8333, 0.4997], ["Ga", 0.0, 0.0, 0.4997], ["Ga", 0.1667, 0.3333, 0.4997], ["Ga", 0.3333, 0.6667, 0.4997], ["Ga", 0.3333, 0.1667, 0.4997], ["Ga", 0.5, 0.5, 0.4997], ["Ga", 0.6667, 0.8333, 0.4997], ["Ga", 0.5, 0.0, 0.4997], ["Ga", 0.6667, 0.3333, 0.4997], ["Ga", 0.8333, 0.6667, 0.4997], ["Ga", 0.8333, 0.1667, 0.4997], ["N", 0.1667, 0.6667, 0.4857], ["N", 0.3333, 1.0, 0.4857], ["N", 0.1667, 0.1667, 0.4857], ["N", 0.3333, 0.5, 0.4857], ["N", 0.5, 0.8333, 0.4857], ["N", 0.5, 0.3333, 0.4857], ["N", 0.6667, 0.6667, 0.4857], ["N", 0.8333, 1.0, 0.4857], ["N", 0.6667, 0.1667, 0.4857], ["N", 0.8333, 0.5, 0.4857], ["N", 0.0, 0.8333, 0.4857], ["N", 1.0, 0.3333, 0.4857], ["Ga", 0.1667, 0.6667, 0.4429], ["Ga", 0.3333, 1.0, 0.4429], ["Ga", 0.1667, 0.1667, 0.4429], ["Ga", 0.3333, 0.5, 0.4429], ["Ga", 0.5, 0.8333, 0.4429], ["Ga", 0.5, 0.3333, 0.4429], ["Ga", 0.6667, 0.6667, 0.4429], ["Ga", 0.8333, 1.0, 0.4429], ["Ga", 0.6667, 0.1667, 0.4429], ["Ga", 0.8333, 0.5, 0.4429], ["Ga", 0.0, 0.8333, 0.4429], ["Ga", 1.0, 0.3333, 0.4429], ["N", 0.0, 0.5, 0.4289], ["N", 0.1667, 0.8333, 0.4289], ["N", 0.0, 0.0, 0.4289], ["N", 0.1667, 0.3333, 0.4289], ["N", 0.3333, 0.6667, 0.4289], ["N", 0.3333, 0.1667, 0.4289], ["N", 0.5, 0.5, 0.4289], ["N", 0.6667, 0.8333, 0.4289], ["N", 0.5, 0.0, 0.4289], ["N", 0.6667, 0.3333, 0.4289], ["N", 0.8333, 0.6667, 0.4289], ["N", 0.8333, 0.1667, 0.4289], ["Ga", 0.0, 0.5, 0.3861], ["Ga", 0.1667, 0.8333, 0.3861], ["Ga", 0.0, 0.0, 0.3861], ["Ga", 0.1667, 0.3333, 0.3861], ["Ga", 0.3333, 0.6667, 0.3861], ["Ga", 0.3333, 0.1667, 0.3861], ["Ga", 0.5, 0.5, 0.3861], ["Ga", 0.6667, 0.8333, 0.3861], ["Ga", 0.5, 0.0, 0.3861], ["Ga", 0.6667, 0.3333, 0.3861], ["Ga", 0.8333, 0.6667, 0.3861], ["Ga", 0.8333, 0.1667, 0.3861], ["N", 0.1667, 0.6667, 0.3721], ["N", 0.3333, 1.0, 0.3721], ["N", 0.1667, 0.1667, 0.3721], ["N", 0.3333, 0.5, 0.3721], ["N", 0.5, 0.8333, 0.3721], ["N", 0.5, 0.3333, 0.3721], ["N", 0.6667, 0.6667, 0.3721], ["N", 0.8333, 1.0, 0.3721], ["N", 0.6667, 0.1667, 0.3721], ["N", 0.8333, 0.5, 0.3721], ["N", 0.0, 0.8333, 0.3721], ["N", 1.0, 0.3333, 0.3721], ["H", 0.3333, 1.0, 0.3499], ["H", 0.1667, 0.1667, 0.3499], ["H", 0.3333, 0.5, 0.3499], ["H", 0.5, 0.8333, 0.3499], ["H", 0.6667, 0.6667, 0.3499], ["H", 0.6667, 0.1667, 0.3499], ["H", 0.8333, 0.5, 0.3499], ["H", 0.0, 0.8333, 0.3499], ["H", 1.0, 0.3333, 0.3499], ["Ga", 0.0075, 0.5052, 0.9973], ["Ga", 0.172, 0.8358, 0.0011], ["Ga", 0.0009, 0.0017, 0.0], ["Ga", 0.1654, 0.3364, 0.0024], ["Ga", 0.3348, 0.6683, 0.0014], ["Ga", 0.3365, 0.1691, 0.0018], ["Ga", 0.4983, 0.5052, 0.0013], ["Ga", 0.6661, 0.8384, 0.9974], ["Ga", 0.5066, 0.0054, 0.0014], ["Ga", 0.6688, 0.3384, 0.998], ["Ga", 0.8341, 0.6695, 0.9993], ["Ga", 0.8398, 0.172, 0.9968], ["N", 0.1687, 0.6689, 0.0145], ["N", 0.3375, 0.0025, 0.0149], ["N", 0.1672, 0.168, 0.0144], ["N", 0.3343, 0.5023, 0.0155], ["N", 0.5023, 0.8357, 0.0141], ["N", 0.5038, 0.3393, 0.0137], ["N", 0.6688, 0.6725, 0.013], ["N", 0.8336, 0.0009, 0.0132], ["N", 0.673, 0.1753, 0.0129], ["N", 0.8374, 0.5036, 0.012], ["N", 0.0018, 0.8341, 0.0133], ["N", 0.0009, 0.339, 0.0143], ["Ga", 0.1662, 0.666, 0.0567], ["Ga", 0.3339, 0.9999, 0.0572], ["Ga", 0.1662, 0.1665, 0.057], ["Ga", 0.3335, 0.5003, 0.0575], ["Ga", 0.5008, 0.8335, 0.0566], ["Ga", 0.5012, 0.3343, 0.0566], ["Ga", 0.6675, 0.6686, 0.0562], ["Ga", 0.8328, 0.0002, 0.0558], ["Ga", 0.6687, 0.1688, 0.0559], ["Ga", 0.8344, 0.5002, 0.0556], ["Ga", 1.0, 0.8333, 0.0564], ["Ga", 0.9991, 0.3341, 0.0564], ["N", 0.0, 0.5, 0.0707], ["N", 0.1667, 0.8333, 0.0707], ["N", 0.0, 0.0, 0.0707], ["N", 0.1667, 0.3333, 0.0707], ["N", 0.3333, 0.6667, 0.0707], ["N", 0.3333, 0.1667, 0.0707], ["N", 0.5, 0.5, 0.0707], ["N", 0.6667, 0.8333, 0.0707], ["N", 0.5, 0.0, 0.0707], ["N", 0.6667, 0.3333, 0.0707], ["N", 0.8333, 0.6667, 0.0707], ["N", 0.8333, 0.1667, 0.0707], ["Ga", 0.0, 0.5, 0.1135], ["Ga", 0.1667, 0.8333, 0.1135], ["Ga", 0.0, 0.0, 0.1135], ["Ga", 0.1667, 0.3333, 0.1135], ["Ga", 0.3333, 0.6667, 0.1135], ["Ga", 0.3333, 0.1667, 0.1135], ["Ga", 0.5, 0.5, 0.1135], ["Ga", 0.6667, 0.8333, 0.1135], ["Ga", 0.5, 0.0, 0.1135], ["Ga", 0.6667, 0.3333, 0.1135], ["Ga", 0.8333, 0.6667, 0.1135], ["Ga", 0.8333, 0.1667, 0.1135], ["N", 0.1667, 0.6667, 0.1275], ["N", 0.3333, 1.0, 0.1275], ["N", 0.1667, 0.1667, 0.1275], ["N", 0.3333, 0.5, 0.1275], ["N", 0.5, 0.8333, 0.1275], ["N", 0.5, 0.3333, 0.1275], ["N", 0.6667, 0.6667, 0.1275], ["N", 0.8333, 1.0, 0.1275], ["N", 0.6667, 0.1667, 0.1275], ["N", 0.8333, 0.5, 0.1275], ["N", 0.0, 0.8333, 0.1275], ["N", 1.0, 0.3333, 0.1275], ["Ga", 0.1667, 0.6667, 0.1703], ["Ga", 0.3333, 1.0, 0.1703], ["Ga", 0.1667, 0.1667, 0.1703], ["Ga", 0.3333, 0.5, 0.1703], ["Ga", 0.5, 0.8333, 0.1703], ["Ga", 0.5, 0.3333, 0.1703], ["Ga", 0.6667, 0.6667, 0.1703], ["Ga", 0.8333, 1.0, 0.1703], ["Ga", 0.6667, 0.1667, 0.1703], ["Ga", 0.8333, 0.5, 0.1703], ["Ga", 0.0, 0.8333, 0.1703], ["Ga", 1.0, 0.3333, 0.1703], ["N", 0.0, 0.5, 0.1843], ["N", 0.1667, 0.8333, 0.1843], ["N", 0.0, 0.0, 0.1843], ["N", 0.1667, 0.3333, 0.1843], ["N", 0.3333, 0.6667, 0.1843], ["N", 0.3333, 0.1667, 0.1843], ["N", 0.5, 0.5, 0.1843], ["N", 0.6667, 0.8333, 0.1843], ["N", 0.5, 0.0, 0.1843], ["N", 0.6667, 0.3333, 0.1843], ["N", 0.8333, 0.6667, 0.1843], ["N", 0.8333, 0.1667, 0.1843], ["Ga", 0.0, 0.5, 0.227], ["Ga", 0.1667, 0.8333, 0.227], ["Ga", 0.0, 0.0, 0.227], ["Ga", 0.1667, 0.3333, 0.227], ["Ga", 0.3333, 0.6667, 0.227], ["Ga", 0.3333, 0.1667, 0.227], ["Ga", 0.5, 0.5, 0.227], ["Ga", 0.6667, 0.8333, 0.227], ["Ga", 0.5, 0.0, 0.227], ["Ga", 0.6667, 0.3333, 0.227], ["Ga", 0.8333, 0.6667, 0.227], ["Ga", 0.8333, 0.1667, 0.227], ["N", 0.1667, 0.6667, 0.241], ["N", 0.3333, 1.0, 0.241], ["N", 0.1667, 0.1667, 0.241], ["N", 0.3333, 0.5, 0.241], ["N", 0.5, 0.8333, 0.241], ["N", 0.5, 0.3333, 0.241], ["N", 0.6667, 0.6667, 0.241], ["N", 0.8333, 1.0, 0.241], ["N", 0.6667, 0.1667, 0.241], ["N", 0.8333, 0.5, 0.241], ["N", 0.0, 0.8333, 0.241], ["N", 1.0, 0.3333, 0.241], ["H", 0.3333, 1.0, 0.2633], ["H", 0.1667, 0.1667, 0.2633], ["H", 0.3333, 0.5, 0.2633], ["H", 0.5, 0.8333, 0.2633], ["H", 0.6667, 0.6667, 0.2633], ["H", 0.6667, 0.1667, 0.2633], ["H", 0.8333, 0.5, 0.2633], ["H", 0.0, 0.8333, 0.2633], ["H", 1.0, 0.3333, 0.2633], ["O", 0.3185, 0.5371, 0.7508], ["Al", 0.0271, 0.5264, 0.7877], ["Al", 0.8043, 0.9921, 0.679], ["O", 0.0402, 0.6849, 0.8084], ["O", 0.4655, 0.8498, 0.7511], ["O", 0.9676, 0.1348, 0.6962], ["O", 0.4894, 0.1428, 0.7214], ["O", 0.7923, 0.3038, 0.9074], ["O", 0.994, 0.4943, 0.6554], ["O", 0.2125, 0.0312, 0.9107], ["O", 0.8137, 0.316, 0.7021], ["O", 0.3297, 0.1514, 0.9621], ["O", 0.1554, 0.3703, 0.8614], ["O", 0.3168, 0.9798, 0.8583], ["N", 0.7459, 0.6487, 0.8072], ["O", 0.4839, 0.6447, 0.6963], ["N", 0.5118, 0.153, 0.9031], ["O", 0.7917, 0.881, 0.8509], ["Al", 0.6487, 0.5305, 0.9456], ["O", 0.6639, 0.9782, 0.703], ["Al", 0.2015, 0.6769, 0.9372], ["O", 0.3389, 0.1949, 0.651], ["O", 0.1522, 0.2428, 0.7418], ["Sc", 0.6814, 0.9336, 0.7503], ["Sc", 0.4771, 0.0153, 0.8316], ["O", 0.8982, 0.8748, 0.9092], ["Al", 0.1499, 0.4006, 0.7359], ["Sc", 0.0147, 0.8379, 0.6782], ["Al", 0.6455, 0.3174, 0.92], ["O", 0.3414, 0.9011, 0.7988], ["O", 0.0335, 0.9972, 0.6506], ["O", 0.8307, 0.662, 0.6521], ["Sc", 0.1437, 0.8426, 0.7786], ["Al", 0.3582, 0.4659, 0.7841], ["Al", 0.5427, 0.9032, 0.9363], ["O", 0.5036, 0.8507, 0.8328], ["Sc", 0.4722, 0.0397, 0.7624], ["Al", 0.1446, 0.2188, 0.8778], ["O", 0.7452, 0.9063, 0.7964], ["O", 0.6105, 0.4593, 0.9087], ["O", 0.9664, 0.7935, 0.7575], ["Al", 0.3494, 0.1116, 0.8839], ["O", 0.1796, 0.8284, 0.9605], ["N", 0.455, 0.3812, 0.7675], ["O", 0.8846, 0.9806, 0.7505], ["Al", 0.1146, 0.3402, 0.8235], ["O", 0.4915, 0.502, 0.6506], ["O", 0.2937, 0.7559, 0.7044], ["Sc", 0.8099, 0.3173, 0.7507], ["O", 0.2404, 0.6646, 0.858], ["O", 0.5008, 0.9909, 0.6571], ["O", 0.012, 0.9951, 0.9592], ["O", 0.4988, 0.5286, 0.96], ["Al", 0.2724, 0.5445, 0.8774], ["O", 0.3136, 0.6436, 0.6546], ["Al", 0.307, 0.6995, 0.7403], ["O", 0.6722, 0.0008, 0.9087], ["O", 0.1714, 0.3402, 0.6528], ["Sc", 0.1631, 0.782, 0.8729], ["O", 0.0416, 0.1867, 0.9102], ["Sc", 0.619, 0.7502, 0.8262], ["Sc", 0.8157, 0.4877, 0.6779], ["Al", 0.9024, 0.0075, 0.8236], ["O", 0.3273, 0.6472, 0.9614], ["O", 0.6681, 0.5355, 0.7007], ["O", 0.8262, 0.1407, 0.6542], ["Sc", 0.333, 0.1996, 0.7296], ["Sc", 0.6712, 0.6806, 0.6726], ["O", 0.9812, 0.9119, 0.8061], ["Al", 0.8049, 0.2437, 0.8213], ["O", 0.3331, 0.2557, 0.8712], ["O", 0.5138, 0.1856, 0.8028], ["O", 0.5146, 0.0121, 0.9614], ["O", 0.0425, 0.0705, 0.856], ["Al", 0.6695, 0.1393, 0.89], ["O", 0.6581, 0.3767, 0.9572], ["Al", 0.1602, 0.6392, 0.6777], ["Sc", 0.9805, 0.319, 0.6787], ["Sc", 0.5153, 0.5331, 0.73], ["O", 0.1475, 0.784, 0.6557], ["O", 0.6838, 0.7101, 0.7489], ["O", 0.4403, 0.5612, 0.8741], ["Sc", 0.348, 0.2097, 0.7957], ["O", 0.0877, 0.7139, 0.9118], ["Sc", 0.3531, 0.0048, 0.9389], ["Al", 0.8357, 0.8241, 0.7767], ["O", 0.1725, 0.6796, 0.7644], ["Al", 0.0233, 0.0797, 0.728], ["O", 0.6815, 0.1121, 0.7624], ["O", 0.8372, 0.8471, 0.6925], ["Al", 0.9215, 0.7351, 0.8229], ["N", 0.8358, 0.3882, 0.7987], ["O", 0.1407, 0.0367, 0.7079], ["O", 0.2414, 0.3159, 0.8058], ["Al", 0.3204, 0.4911, 0.6778], ["O", 0.2158, 0.5334, 0.9146], ["N", 0.1597, 0.4746, 0.6993], ["Sc", 0.6798, 0.4518, 0.7905], ["O", 0.1841, 0.3461, 0.9624], ["O", 0.1441, 0.4972, 0.8088], ["Al", 0.9314, 0.9008, 0.8725], ["Al", 0.3206, 0.4949, 0.9435], ["O", 0.2809, 0.0605, 0.7653], ["O", 0.4351, 0.6162, 0.8053], ["Al", 0.481, 0.348, 0.6682], ["Sc", 0.8311, 0.6553, 0.731], ["O", 0.3263, 0.3682, 0.9188], ["Sc", 0.478, 0.8247, 0.6816], ["O", 0.3682, 0.8322, 0.9214], ["N", 0.8731, 0.1798, 0.9572], ["O", 0.6866, 0.1535, 0.85], ["Sc", 0.1849, 0.1784, 0.9405], ["O", 0.8159, 0.668, 0.9574], ["O", 0.9846, 0.7829, 0.8592], ["O", 0.6582, 0.8612, 0.9566], ["O", 0.6652, 0.848, 0.6534], ["O", 0.936, 0.1914, 0.8201], ["Sc", 0.1711, 0.1716, 0.6731], ["Sc", 0.6169, 0.1536, 0.6869], ["Sc", 0.9823, 0.3414, 0.9322], ["Sc", 0.3185, 0.7088, 0.8148], ["N", 0.6325, 0.3222, 0.6584], ["O", 0.0401, 0.5209, 0.9571], ["O", 0.0137, 0.4038, 0.7558], ["O", 0.7629, 0.4723, 0.7507], ["Sc", 0.0022, 0.8145, 0.9355], ["Al", 0.4475, 0.4227, 0.8905], ["O", 0.9697, 0.6582, 0.7008], ["Sc", 0.8447, 0.0109, 0.9336], ["N", 0.3657, 0.351, 0.6982]]}, "definitions": "The barrier for holes is the channel's valence edge less the insulator's, and that for electrons is the insulator's conduction edge less the channel's. By our own rule, the glass's valence edge passes over one filled level for every 20 anions, which in oxides usually puts it 0.2 to 0.7 eV under the highest, and with nitrogen can put it further. Its conduction edge passes over up to as many empty levels that are spread over fewer than ten atoms.", "run_times": ["r²SCAN and HSE06 on the channel's crystal (4 atoms): 11 s on 16 vCPUs (Intel Xeon).", "melt, quench and vibrations of the glass with PET-MAD, 6 runs (117 atoms): 1,244 to 2,709 s each on 4 vCPUs (AMD EPYC, Intel Xeon).", "r²SCAN relaxation of the glass in the DFT code, 6 runs (117 atoms): 104 to 461 s each on 16 vCPUs (AMD EPYC, Intel Xeon).", "levels of the glass in the DFT code, once with HSE06 and twice with dielectric-dependent PBE0, 6 runs (117 atoms): 221 to 596 s each on 16 vCPUs (AMD EPYC, Intel Xeon).", "melt and quench of the insulator on the channel with PET-MAD, 10 runs (298 atoms): 1,345 to 2,176 s each on 16 vCPUs (AMD EPYC).", "r²SCAN relaxation of the stack in the DFT code, 10 runs (388 atoms): 337 to 770 s each on 16 vCPUs (Intel Xeon)."]}